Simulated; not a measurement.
{"formula": "Sr5CaAl2O8F2", "space_group": "Fmm2", "property": "Seebeck coefficient against doping and temperature", "of": {"carriers": "holes"}, "method": {"name": "Boltzmann equation at a constant relaxation time, on HSE06's bands with spin–orbit coupling, as our own script fitted them to its levels and r²SCAN's", "program": "The DFT code and BoltzTraP2 26.3.1", "known_error": "In our only tests with gaps over 1 eV in r²SCAN, on three oxides and TiCoSb, whose gaps reach 2.2 eV, it fell short of all 14 measured coefficients, typically by a third."}, "notes": ["BoltzTraP2 interpolated the bands from 104 k-points that symmetry leaves distinct, and misses further points near the edges by about 2 meV.", "Each mass is that of one parabolic band with as many holes and the same conductivity or Seebeck coefficient.", "The values without an axis are for grains of all orientations side by side.", "While one sign of carrier conducts, the coefficient depends on how the relaxation time changes with energy, and not on its length. The second set of values has scattering in proportion to the density of states, which in doped crystals missed measurements by more, nearly always falling short, and sometimes had the wrong sign.", "Doping only moves the Fermi level in the static crystal's bands, which is crude at 10²¹ per cm³. Phonon drag and polarons are left out, and whether the crystal can be so doped or so heated isn't calculated.", "The remaining notes are on the crystal's structure and ground state.", "The gap in r²SCAN is typically 20 to 30% too narrow, by our tests."], "caution": "Some of these results are doubtful; see the notes after them.", "structure": {"cell": {"a": 9.514, "b": 11.077, "c": 9.41}, "sites": [["Sr", "4a", 0, 0, 0], ["Sr", "8b", 0.25, 0.25, 0.0903], ["Sr", "8d", 0.1678, 0, 0.3359], ["Ca", "4a", 0, 0, 0.6623], ["Al", "8c", 0, 0.2497, 0.3366], ["O", "8c", 0, 0.1471, 0.4831], ["O", "8c", 0, 0.1466, 0.1934], ["O", "16e", 0.1418, 0.1473, 0.8327], ["F", "8d", 0.2441, 0, 0.5872]], "relaxed_in": "r²SCAN", "starting_structure": "a calculated one from the Materials Project"}, "values": {"net_doping_per_cm3": [1e+18, 1e+19, 1e+20, 1e+21], "seebeck_coefficient_microvolt_per_K": {"300 K": [662, 464, 273, 104], "600 K": [745, 547, 350, 158], "900 K": [783, 584, 386, 190]}, "seebeck_coefficient_with_scattering_by_density_of_states_microvolt_per_K": {"300 K": [570, 374, 192, 61], "600 K": [682, 484, 290, 114], "900 K": [735, 537, 340, 151]}, "seebeck_coefficient_by_axis_microvolt_per_K": {"a": {"300 K": [648, 450, 261, 103], "600 K": [743, 545, 348, 161], "900 K": [784, 586, 388, 193]}, "b": {"300 K": [654, 457, 266, 97], "600 K": [734, 536, 338, 145], "900 K": [769, 571, 373, 176]}, "c": {"300 K": [712, 514, 315, 118], "600 K": [772, 574, 375, 178], "900 K": [804, 606, 408, 209]}}, "conductivity_over_relaxation_time_1e18_per_ohm_m_s": {"300 K": [0.015, 0.15, 1.5, 14], "600 K": [0.013, 0.13, 1.3, 12], "900 K": [0.01, 0.1, 1.0, 9.5]}, "conductivity_over_relaxation_time_by_axis_1e18_per_ohm_m_s": {"a": {"300 K": [0.016, 0.16, 1.6, 13], "600 K": [0.013, 0.13, 1.3, 11], "900 K": [0.01, 0.1, 1.0, 9.4]}, "b": {"300 K": [0.022, 0.22, 2.2, 19], "600 K": [0.018, 0.18, 1.7, 15], "900 K": [0.013, 0.13, 1.3, 12]}, "c": {"300 K": [0.0074, 0.075, 0.8, 9.6], "600 K": [0.0084, 0.084, 0.85, 8.4], "900 K": [0.0077, 0.077, 0.76, 7.4]}}, "fermi_level_below_the_valence_band_top_eV": {"300 K": [-0.12, -0.06, 0.0, 0.09], "600 K": [-0.32, -0.2, -0.08, 0.06], "900 K": [-0.54, -0.36, -0.18, 0.02]}, "conductivity_mass_in_electron_masses": {"300 K": [1.8, 1.8, 1.9, 2.0], "600 K": [2.2, 2.2, 2.2, 2.4], "900 K": [2.7, 2.7, 2.7, 3.0]}, "seebeck_mass_in_electron_masses": {"300 K": [3.7, 3.7, 3.8, 3.8], "600 K": [3.5, 3.5, 3.5, 3.3], "900 K": [3.1, 3.1, 3.1, 2.9]}, "highest_power_factor_over_relaxation_time_1e10_W_per_m_K2_s": {"300 K": 17, "600 K": 29, "900 K": 34}, "doping_at_that_power_factor_per_cm3": {"300 K": 5e+20, "600 K": 8e+20, "900 K": 1e+21}, "seebeck_coefficient_at_that_power_factor_microvolt_per_K": {"300 K": 149, "600 K": 177, "900 K": 190}, "gap_of_these_bands_eV": 6.0}, "ground_state": {"method": "r²SCAN", "program": "dft", "energy_above_hull_meV_per_atom": 9, "magnetic_order": "none"}, "notes_on_the_results": {"notes": ["The bands are r²SCAN's, corrected by a fit to HSE06's own levels at 37 k-points. Near the edges the fit misses a point that is left out of it by about 4 meV, on average.", "The bands have a gap of 6.00 eV, against a gap of 5.14 eV in r²SCAN with spin–orbit coupling.", "Within 0.3 eV of their top, the valence bands have maxima at the zone-boundary point k = (1, 0, 0) (one valley), at the zone-boundary point k = (0, 0, 1) (one valley, 0.04 eV lower), at the zone-boundary point k = (0, 1, 0) (one valley, 0.12 eV lower) and at a point near k = (1, 0.5, 0) (2 valleys, 0.23 eV lower). Here k is in the reciprocal axes of the conventional cell. Valleys with a barrier of under 15 meV between them count as one.", "The highest power factor is sought among the dopings of 10¹⁷ to 10²¹ per cm³ that give the coefficient the carriers' own sign, and leave the Fermi level within 0.5 eV of the gap. At 900 K it is still rising at one of those limits."]}, "run_times": {"this_property": ["r²SCAN+SOC single point with band energies, 4 runs (18 atoms, 36 k-points): from 17 s (bands at 9 k-points) to 69 s (bands at 89 k-points) on 16 vCPUs (AMD EPYC), summing to 2.3 min.", "Gaussian-process model of a hybrid's correction to the bands, 3 runs: 2 s each on 4 vCPUs (AMD EPYC), summing to 6 s.", "HSE06+SOC single point with band energies, 2 runs (18 atoms, 16 k-points, light settings): 2.7 min (bands at 12 k-points) and 2.9 min (bands at 18 k-points) on 16 vCPUs (AMD EPYC).", "BoltzTraP2, band interpolation and Boltzmann transport (18 atoms, 26 bands, 104 irreducible k-points): 12 s on 4 vCPUs (AMD EPYC).", "BoltzTraP2, band interpolation and search for valleys (18 atoms, 26 bands, 104 irreducible k-points): 4 s on 4 vCPUs (AMD EPYC).", "Together these used 2.1 vCPU-hours."]}}